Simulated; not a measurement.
{"formula": "CuH", "space_group": "P6_3mc", "property": "surface energy and band edges", "of": {"face": "(1 0 -1 0)", "termination": "CuH, with CuH at 0.82 Å beneath it as cut"}, "method": {"name": "r²SCAN on a slab, with HSE06 for the band edges that are marked so", "program": "dft", "known_error": "In our tests on ten faces, ionisation energies were on average 0.4 eV off in HSE06 and 0.8 in r²SCAN, and up to 1.1 and 1.7 too low (MgO), and seven faces' affinities 0.3 and 0.4 eV off on average, and up to 0.9 and 1.2; the surface energy is untested."}, "notes": ["The band edges are the crystal's own, and leave out the face's states in the gap.", "The slab is bare and stoichiometric. A learned potential (PET-OMat) chose its cut and starting positions, from which r²SCAN relaxed it, with its middle held. A reconstruction may have been missed."], "caution": "The crystal's structure or ground state is in some doubt; see the notes after the results.", "structure": {"cell": {"a": 2.83, "c": 4.539}, "sites": [["Cu", "2b", "1/3", "2/3", 0], ["H", "2b", "1/3", "2/3", 0.3802]], "relaxed_in": "r²SCAN", "starting_structure": "a measured one from the Crystallography Open Database", "slab": {"atoms": 40, "thickness_A": 24.5, "surface_cell": {"a": 2.83, "b": 4.54, "gamma": 90.0}}}, "values": {"surface_energy_J_per_m2": 0.55, "ionisation_energy_eV": 4.57, "electron_affinity_eV": 3.83, "ionisation_energy_hse06_eV": 5.03, "electron_affinity_hse06_eV": 3.54, "gap_at_face_eV": 0.56, "filled_surface_states_above_valence_top_eV": 0.19, "tensile_surface_stress_averaged_over_directions_N_per_m": 0.3, "outer_atoms_move_out_from_slab_middle_A": {"Cu": -0.41, "H": 0.16}}, "ground_state": {"method": "r²SCAN", "program": "dft", "energy_above_hull_meV_per_atom": 116, "magnetic_order": "none"}, "notes_on_the_results": {"notes": ["The cut breaks 15.6 Cu–H (1.72 Å) bonds per nm², besides 46.7 Cu–Cu (2.80 to 2.83 Å) contacts, for the two new faces together.", "The remaining notes are on the crystal's structure and ground state.", "Its volume ends 6% smaller than in the measured structure from which it began, which is beyond the usual error.", "Learned potentials relaxed some other structures of this formula and put them higher, and DFT didn't calculate them, so one may still be lower.", "At its size, the gap in r²SCAN is typically 20 to 40% too narrow, by our tests, and can be under half the real one."]}, "run_times": {"this_property": ["The learned potential PET-OMat, first guess at the structure, which DFT may not use (4 atoms): 13 s on 4 vCPUs (AMD EPYC).", "The learned potential PET-OMat, screening and relaxations of candidate slabs, 4 runs (at most 128 atoms): from 45 s (1 face) to 3.7 min (12 faces) on 16 vCPUs (AMD EPYC), summing to 8.0 min.", "r²SCAN single point, 4 runs: from 6 s (4 atoms, 800 k-points) to 27 s (32 atoms, 16 k-points, cell with vacuum) on 4 vCPUs (Intel Xeon), summing to 74 s.", "r²SCAN single point, 5 runs (cell with vacuum): from 8 s (20 atoms, 400 k-points) to 72 s (72 atoms, 28 k-points) on 16 vCPUs, summing to 2.0 min.", "r²SCAN single point, 7 runs: from 4 s (4 atoms, 1,008 k-points) to 1.7 min (28 atoms, 70 k-points, cell with vacuum) on 4 vCPUs, summing to 4.1 min.", "r²SCAN relaxation in a fixed cell, 2 runs (cell with vacuum, 5 steps): 30 s (28 atoms, 40 k-points) and 66 s (32 atoms, 25 k-points) on 4 vCPUs.", "r²SCAN relaxation in a fixed cell (48 atoms, 15 k-points, cell with vacuum, 6 steps): 4 s on one H100 GPU.", "r²SCAN relaxation in a fixed cell, 3 runs (cell with vacuum): from 24 s (48 atoms, 25 k-points, 2 steps) to 40 s (40 atoms, 40 k-points, 5 steps) on 16 vCPUs (Intel Xeon), summing to 1.7 min.", "r²SCAN single point with band energies, 3 runs (cell with vacuum): from 40 s (40 atoms, 70 k-points, bands at 43 k-points) to 79 s (48 atoms, 42 k-points, bands at 28 k-points) on 16 vCPUs, summing to 2.9 min.", "r²SCAN single point with band energies, 2 runs (4 atoms, bands at 1 k-point): 5 s (600 k-points) and 5 s (700 k-points) on 4 vCPUs (Intel Xeon).", "HSE06 single point with band energies (4 atoms, 600 k-points, bands at 3 k-points): 8 s on 16 vCPUs (AMD EPYC).", "HSE06 single point, 3 runs (cell with vacuum): from 53 s (28 atoms, 24 k-points) to 2.2 min (32 atoms, 16 k-points) on 16 vCPUs, summing to 4.4 min.", "Together these used 5.6 vCPU-hours and 4 s of an H100.", "These runs were for 4 cuts of its faces together."]}}